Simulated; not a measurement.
{"formula": "Cs3PdF5", "space_group": "P4/mbm", "property": "refractive index and optical absorption", "method": {"name": "r²SCAN by independent particles, moved to HSE06's gap, without excitons, local fields, phonons or spin–orbit coupling", "program": "dft", "known_error": "In our tests on 54 crystals with direct gaps over 1.2 eV, it missed the refractive index measured below the gap by 3% on average, while Abbe numbers were about a quarter too high, and absorption near the edge was often only half the measured."}, "notes": ["If this gap lies between the filled and the empty d levels of Pd, excitations within that shell can absorb light far below it.", "The onsets share the error of HSE06's gap. We have no test on such crystals, and in our tests on nine compounds of Pd, Pt or Ir without moments, none an oxide, fluoride or chloride, HSE06 missed the measured gap by 0.3 eV on average, either way.", "The remaining notes are on the crystal's structure and ground state.", "In our tests on compounds of Rh, Ir, Pd, Pt or Au with oxygen or a halogen, the gap in r²SCAN was typically 30 to 50% narrower than HSE06's, which may itself be too wide."], "caution": "Some of these results are doubtful; see the notes after them.", "values": {"refractive_index_at_long_wavelengths": 1.56, "electronic_permittivity": 2.44, "refractive_index_at_589_nm": 1.58, "refractive_index_at_589_nm_by_polarisation": {"across c": 1.57, "along c": 1.58}, "birefringence_at_long_wavelengths": 0.013, "birefringence_at_589_nm": 0.014, "abbe_number": 60, "onset_of_direct_absorption_at_1_per_μm_eV": 4.75, "onset_above_band_gap_eV": 0.04, "onset_of_direct_absorption_at_10_per_μm_eV": 7.2, "direct_absorption_at_589_nm_per_μm": 0, "efficiency_of_an_ideal_solar_cell_0.5_μm_thick_by_direct_absorption_percent": 0.0}, "structure": {"cell": {"a": 7.87, "c": 6.658}, "sites": [["Cs", "2a", 0, 0, 0], ["Cs", "4h", 0.1762, 0.6762, 0.5], ["Pd", "2d", 0, 0.5, 0], ["F", "2b", 0, 0, 0.5], ["F", "8k", 0.3727, 0.8727, 0.2045]], "relaxed_in": "r²SCAN", "starting_structure": "a calculated one from the Materials Project"}, "ground_state": {"method": "r²SCAN", "program": "dft", "energy_above_hull_meV_per_atom": 0, "magnetic_order": "none"}, "notes_on_the_results": {"notes": ["Every transition is moved up by 1.93 eV, which makes the least direct gap 4.73 eV, as in HSE06. The band gap in HSE06 is 4.71 eV, and without phonons nothing is absorbed between the two.", "The transition across r²SCAN's least direct gap, at Γ, is forbidden or nearly so: its Kane energy 2|p|²/m is under 0.01 eV. The first transition at that point whose mean Kane energy is 1 eV or more lies 2.76 eV higher.", "The polarisations' onsets lie close together: their spread, from where one reaches 1 per μm to where all do, is 0.02 eV.", "Up to 12 eV, the mean ε₂, smoothed by 0.1 eV, has peaks of 1.6 at 7.5 eV, 5.4 at 8.2 eV and 1.3 at 10.8 eV.", "Spin–orbit coupling, which is left out, narrows the least direct gap by 0.11 eV, and may move the onsets by as much."]}, "run_times": {"this_property": ["HSE06 single point with band energies (18 atoms, 36 k-points, bands at 5 k-points): 29 s on 16 vCPUs (AMD EPYC).", "r²SCAN single point with independent-particle optics (18 atoms, 48 k-points, 12-point k-mesh for the optics, 167 bands, k·p interpolation between the k-points): 78 s on 4 vCPUs (Intel Xeon).", "r²SCAN single point with independent-particle optics (18 atoms, 48 k-points, 1 k-point for the optics, 45 empty bands): 31 s on 4 vCPUs (Intel Xeon).", "Together these used 15 vCPU-minutes."]}}